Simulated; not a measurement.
{"formula": "Ca3F7", "space_group": "C2/m", "property": "electric field gradients and quadrupole couplings", "method": {"name": "r²SCAN", "program": "dft", "known_error": "In our tests on 74 crystals, none a known magnet or with a U, 83 quadrupole couplings lay typically 10% from the measured ones, but small ones can be far off, and in four salts with nearly degenerate d orbitals Fe's Mössbauer splittings were mostly 1.6 to 3 times too large."}, "notes": ["The gradients are for atoms at rest. Vzz is the tensor's principal value of largest size. A coupling is the size of eQVzz/h, for the isotope's tabulated quadrupole moment Q (Stone, IAEA, INDC(NDS)-0833, 2021). A site's number counts its element's sites in the structure's order.", "The gradients are those of the magnetic state, whose order, uneven filling of the orbitals or slight distortion can give a site a gradient or an asymmetry that the structure's symmetry forbids. Where it makes a site's atoms differ, the largest is given. An NQR line leaves out the hyperfine field of that order, which would split it.", "The remaining notes are on the crystal's structure and ground state.", "Where the moments lie on non-metals, the gap in r²SCAN can be far narrower than a hybrid functional's.", "r²SCAN can choose the wrong magnetic order, or give one to a crystal that really has none."], "caution": "The crystal's structure or ground state is in some doubt; see the notes after the results.", "values": {"sites": {"Ca1": {"Vzz_1e21_V_per_m2": -0.8, "asymmetry": 0.13, "Vzz_axis": "along c (towards a neighbouring F)", "isotope": "43Ca", "quadrupole_coupling_size_MHz": 0.785, "highest_NQR_line_MHz": 0.168}, "Ca2": {"Vzz_1e21_V_per_m2": 2.31, "asymmetry": 0.3, "Vzz_axis": "towards a neighbouring F", "isotope": "43Ca", "quadrupole_coupling_size_MHz": 2.28, "highest_NQR_line_MHz": 0.483}, "F1": {"Vzz_1e21_V_per_m2": 31.9, "asymmetry": 0.11}, "F2": {"Vzz_1e21_V_per_m2": -1.15, "asymmetry": 0.03}, "F3": {"Vzz_1e21_V_per_m2": 9.18, "asymmetry": 0.05}, "F4": {"Vzz_1e21_V_per_m2": 0.32, "asymmetry": 0.04}}}, "structure": {"cell": {"a": 6.686, "b": 3.834, "c": 9.963, "beta": 94.35}, "sites": [["Ca", "2a", 0, 0, 0], ["Ca", "4i", 0.3668, 0, 0.3184], ["F", "2c", 0, 0, 0.5], ["F", "4i", 0.0279, 0, 0.234], ["F", "4i", 0.2883, 0, 0.6073], ["F", "4i", 0.3423, 0, 0.081]], "relaxed_in": "r²SCAN", "starting_structure": "a calculated one from the Alexandria database"}, "ground_state": {"method": "r²SCAN", "program": "dft", "energy_above_hull_meV_per_atom": 70, "magnetic_order": "ferromagnetic", "kind_of_order_is_decided_in_this_method": false}, "notes_on_the_results": {"notes": ["The remaining notes are on the crystal's structure and ground state.", "The magnetic order is undecided, since the lowest states are too close to rank with confidence."]}, "run_times": {"this_property": ["r²SCAN single point with electric field gradients (10 atoms, 384 k-points, spin-polarised): 21 s on 16 vCPUs (AMD EPYC)."]}}